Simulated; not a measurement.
{"formula": "BaSb2O6", "space_group": "P-31m", "property": "point defect", "of": {"defect": "interstitial Sb"}, "method": {"name": "r²SCAN supercell at one k-point, searched from several starting structures in PBEsol, relaxed in VASP, given its energies by single points in our DFT code, corrected for its size, and set against HSE06's band edges", "program": "VASP 6.6.1 for the supercells' structures, with our DFT code for their energies, our DFT code for the band edges and the permittivity, and pydefect 0.10.1 for the correction", "known_error": "This sort of defect wasn't checked systematically, but donors' levels deeper than 0.1 eV were 0.4 eV from measured ones on average, and anion vacancies' 0.6 eV; formation energies were 0.5 eV off for Schottky and Frenkel pairs, nearly all in halides, and a like calculation of neutral oxygen vacancies was 0.8 eV off. All those tests but the oxygen vacancies' had VASP's energies for the supercells, and not our DFT code's. The cells weren't relaxed again in our DFT code, which would usually change the energies only slightly. A capture's relaxation and emission peak are more sensitive to that."}, "notes": ["Charges from +5 to +1 were calculated, in a supercell of 72 atoms whose images lie 10.6 Å apart. There, at one mean-value k-point, away from Γ, VASP relaxed 19 defect structures with PBEsol, and then, with r²SCAN, the best at each charge that the defect held. A relaxation stops, often at its first step in the second functional, once it is predicted to gain under 4 meV more in the first or 8 meV in the second, and that gain is counted. One that runs out of steps may have up to 50 meV left. The size correction (after Kumagai and Oba) uses a static permittivity of 7.7 to 10.1 by axis.", "The remaining notes are on the crystal's structure and ground state.", "The gap in r²SCAN is typically 20 to 30% too narrow, by our tests."], "caution": "Some of these results are doubtful; see the notes after them.", "structure": {"cell": {"a": 5.323, "c": 5.808}, "sites": [["Ba", "1a", 0, 0, 0], ["Sb", "2d", "1/3", "2/3", 0.5], ["O", "6k", 0.3851, 0, 0.6928]], "relaxed_in": "r²SCAN", "starting_structure": "a measured one from the Crystallography Open Database"}, "values": {"host_band_gap_eV": 4.83, "stable_charges": [5, 3, 2, 1, 0], "further_charges_may_be_stable": true, "transition_levels": [{"charges": "+5/+3", "above_valence_band_eV": 1.78, "below_conduction_band_eV": 3.04}, {"charges": "+3/+2", "above_valence_band_eV": 3.0, "below_conduction_band_eV": 1.83}, {"charges": "+2/+1", "above_valence_band_eV": 3.14, "below_conduction_band_eV": 1.69}, {"charges": "+1/0", "above_valence_band_eV": null, "below_conduction_band_eV": null}], "formation_energy_with_fermi_level_at_valence_band_top_eV": {"+5": -9.31, "+3": -5.74, "+2": -2.74, "+1": 0.4, "0": null}, "formation_energy_with_fermi_level_in_mid_gap_eV": 1.5, "growth_for_these_energies": {"favours_the_defect": "most", "chemical_potentials_from_elements_at_0_K_eV": {"Sb": 0.0}, "in_equilibrium_with": ["elemental Sb"]}, "opposite_growth": {"chemical_potentials_from_elements_at_0_K_eV": {"Sb": -3.49}, "in_equilibrium_with": ["O₂ gas at 1000 K and 1 bar", "solid Ba₄Sb₂O₉ (structure by analogy)"], "adds_to_formation_energy_eV": 3.49}, "unpaired_electrons": {"+5": 0, "+3": 0, "+2": 1, "+1": 0}, "capture_of_a_carrier": {"charge_before": 2, "captures": "hole", "zero_phonon_line_eV": 3.0, "relaxation_energy_eV": null, "mean_phonon_energy_meV": null, "huang_rhys_factor": null, "classical_barrier_to_nonradiative_capture_eV": null, "emission_peak_if_radiative_eV": null, "emission_width_at_300_K_eV": null}}, "ground_state": {"method": "r²SCAN", "program": "our DFT code", "energy_above_hull_meV_per_atom": 0, "magnetic_order": "none"}, "notes_on_the_results": {"notes": ["Aligned by the mean electrostatic potential, HSE06's valence-band top lies 0.80 eV below r²SCAN's, and its conduction-band bottom 0.31 eV above r²SCAN's, whose gap is 3.72 eV with the supercell's settings. These values leave out spin–orbit coupling, which hardly changes the ground state's gap. Unless it is said below, a deep level stays put while those edges move, so its depth changes by that edge's shift.", "The formation energies and levels are from single points in our DFT code with r²SCAN, at the same k-point, on the structures that VASP relaxed: the perfect cell's and the defect's at charges of +5, +4, +3, +2 and +1. The elements' energies are our DFT code's too, as the chemical potentials are. The structures, the spins, the orbitals that decide which states count, the band masses and the relaxation that follows a capture are VASP's. So are r²SCAN's own gap and band edges above, and the energy by which the perfect crystal traps a carrier, which therefore compares only roughly with the energies here.", "The level (+5/+3) takes more than one electron at once (negative U), and there the charge +4 lies 1.02 eV higher.", "At a charge of +3, it has 6 O at 2.30 to 2.36 Å. At a charge of +2, with one unpaired electron and 58% of the atoms' spin on one Sb, it has 5 O at 2.22 to 2.60 Å. At a charge of +1, it has 3 O at 2.07 Å. At a charge of +5, it has 6 O at 2.01 Å, and 4 O atoms have moved 1.0 to 1.1 Å towards it.", "At a charge of +2 the defect can capture a hole from the valence-band top, which frees 3.00 eV. The energy that the atoms then give to phonons is too sensitive to the small forces that were left on the initial structure, so it isn't given, and nor is what follows from it. Any error in HSE06's gap passes into these energies. The hole is taken from its band's edge, though by this method it first traps itself in this crystal, by 1.00 eV, which would lower the zero-phonon line by as much.", "No run was made at a charge of 0, so a deeper state there isn't ruled out. No run was made at a negative charge, since the search stops where PBEsol shows no level of the defect's own for more electrons, so such a state isn't ruled out. At a charge of +5 the correction for the cell's size is 3.9 eV. It takes the charge as a point, and hasn't been tested here at so high a charge, so what rests on that state is less sure than usual. No search was made for a distortion that traps its electron on the host's atoms, and one so light is taken to stay free.", "With the Fermi level at the valence-band top, the formation energy is −6.50 eV at a charge of +4. By these runs that charge is never stable.", "O₂ is taken as no richer than at 1000 K and 1 bar, and all else is at 0 K. With the Fermi level near enough to the valence-band top its energy is below zero, so it would form until it had pushed the Fermi level back.", "The size correction reaches 3.9 eV, so the energy at a charge of +5 and +3 is less sure. The charge +2 is stable by only 0.07 eV, which is within this method's error, so it may not be stable at all. Each charge's spin was chosen at a k-point that splits degenerate levels, and in PBEsol unless another came close there, so a higher one may be the true one. Only its likeliest places were calculated, so a lower one may have been missed. Only the nearest neighbours are listed, so longer bonds may be left out. HSE06 often makes so wide a gap too narrow, by a few tenths of an eV or, in the widest, by over 2 eV, so levels may lie further from one edge or both than is given, and one just inside the true gap may be missed. The edges' error also passes into the formation energies of charged states, and of those with a shallow or localised carrier.", "At some charges this defect may be lower with a carrier that traps itself beside it, since such a trap wasn't sought at every charge. So the values that this is likeliest to change aren't given, and the others are for the structures that were found.", "The remaining notes are on the crystal's structure and ground state.", "Learned potentials relaxed some other structures of this formula and put them higher, and DFT didn't calculate them, so one may still be lower."]}, "run_times": {"this_property": ["Our DFT code, r²SCAN single point, 7 runs: from 6 s (9 atoms, 81 k-points) to 49 s (73 atoms, 1 k-point, spin-polarised, charged cell) on 4 vCPUs, summing to 3.5 min.", "Our DFT code, HSE06 single point with band energies (9 atoms, 4×4×4 k-mesh, bands at 2 k-points): 26 s on 16 vCPUs (AMD EPYC).", "Our DFT code, r²SCAN single point with band energies (9 atoms, 180 k-points, bands at 4 k-points): 10 s on 4 vCPUs (AMD EPYC).", "Our DFT code, r²SCAN DFPT Γ-point phonons, permittivity and Born charges with their ground state (9 atoms, 81 k-points, further k-points of its own for the field's response): 18 s on 16 vCPUs (AMD EPYC).", "pydefect, finite-size charge corrections, 26 runs: 2 to 4 s each on 4 vCPUs (AMD EPYC), summing to 82 s.", "Its runs, timed or not, include those on the perfect crystal, and any on an element, but not those behind its hull of competing phases."]}}